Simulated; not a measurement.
{"series": "Permittivity and gap: rutile TiO₂ with n times 1 La for Ti and 1 Cl for O, in the lowest arrangement found, stress-free", "what_changes": "the share", "about": "These values are gathered from the members' own records, and the series may have further members that aren't given here. A pair of members is compared in the methods that have both. The methods disagree on it if two put it in opposite orders, each by more than any stated margin, and it's otherwise too close to tell if one is within that margin. Signs are counted likewise. A percentage is null where the mean size is within the margin. Agreement between methods doesn't show that they're right.", "quantities": [{"quantity": "1000 over the mean static permittivity", "methods_and_checks": [{"for": ["n = 0"], "about": "DFT in VASP at 0 K, in small ordered cells, from structures that the learned potential PET-MAD proposed. Each functional has its own relaxations. A ferroelectric cell's permittivity is that of one frozen domain. So a dopant or strain that makes it more polar can lower it here, and yet raise it at room temperature, by bringing the Curie point nearer. No such permittivity has a check against measurements. Of the checks against measurements that bear on such cells, r²SCAN+rVV10 passed 1 and missed 2, as the members' records say. Undoped rutile TiO₂ is much too soft here. Its permittivity in r²SCAN+rVV10 is about 270 along a and 440 along c, against a measured 90 and 167 at room temperature, and 115 and 251 at 4 K (Samara and Peercy). So it probably turns polar too readily with strain or dopants. In PBEsol even the stress-free crystal distorts, by its vibration at (½, ½, ¼), which the real one doesn't."}, {"for": ["n = 1 in 16 formula units, Ti₁₅LaO₃₁Cl", "n = 1 in 8 formula units, Ti₇LaO₁₅Cl", "n = 2 in 8 formula units, Ti₆La₂O₁₄Cl₂"], "about": "DFT in VASP at 0 K, in small ordered cells, from structures that the learned potential PET-MAD proposed. Each functional has its own relaxations. A ferroelectric cell's permittivity is that of one frozen domain. So a dopant or strain that makes it more polar can lower it here, and yet raise it at room temperature, by bringing the Curie point nearer. No such permittivity has a check against measurements. Of the checks against measurements that bear on such cells, r²SCAN+rVV10 passed 1 and missed 3, as the members' records say. It missed the check of changes with doping and alloying. A doped cell is one arrangement in one shape of cell, either of which can decide the sign of a change. Undoped rutile TiO₂ is much too soft here. Its permittivity in r²SCAN+rVV10 is about 270 along a and 440 along c, against a measured 90 and 167 at room temperature, and 115 and 251 at 4 K (Samara and Peercy). So it probably turns polar too readily with strain or dopants. In PBEsol even the stress-free crystal distorts, by its vibration at (½, ½, ¼), which the real one doesn't."}], "members": [{"member": "n = 0", "note": "Its own record lists a doubt.", "r²SCAN+rVV10": 3.1, "PBEsol": 2.1, "LDA": 4.1}, {"member": "n = 1 in 16 formula units, Ti₁₅LaO₃₁Cl", "note": "By formal charges, its ions' shifts give a polarisation in µC/cm² of 26.2 in r²SCAN+rVV10, 25.6 in PBEsol and 24.9 in the LDA. In r²SCAN+rVV10 and PBEsol a direction is too flat to resolve, so the value may be as low as 0. Its own record lists a doubt.", "r²SCAN+rVV10": 4.6, "PBEsol": 5.0, "LDA": 10.7}, {"member": "n = 1 in 8 formula units, Ti₇LaO₁₅Cl", "note": "By formal charges, its ions' shifts give a polarisation in µC/cm² of 16.7 in r²SCAN+rVV10, 17.1 in PBEsol and 17.7 in the LDA. Its own record lists a doubt.", "r²SCAN+rVV10": 21.5, "PBEsol": 17.7, "LDA": 20.7}, {"member": "n = 2 in 8 formula units, Ti₆La₂O₁₄Cl₂", "note": "By formal charges, its ions' shifts give a polarisation in µC/cm² of 6.4 in r²SCAN+rVV10, 18.1 in PBEsol and 1.2 in the LDA. The rutile cell ends in another form in PBEsol than in r²SCAN+rVV10 and the LDA, so their values are for different structures, in which some distances differ by about 1.7 Å or more, even at one volume. Its own record lists a doubt.", "r²SCAN+rVV10": 26.9, "PBEsol": 36.1, "LDA": 13.5}], "agreement": {"margin": 0.4, "all methods": {"on_each_member's_sign": {"agree": 4, "disagree": 0}, "on_each_pair's_order": {"agree": 5, "disagree": 1}}, "PBEsol against r²SCAN+rVV10": {"on_each_member's_sign": {"agree": 4, "disagree": 0}, "on_each_pair's_order": {"agree": 6, "disagree": 0}, "mean_difference": 1.2, "mean_absolute_difference_as_percent_of_the_mean_size": 25.7, "mean_absolute_difference_in_changes_between_members_as_percent_of_their_mean_size": 45.8}, "LDA against r²SCAN+rVV10": {"on_each_member's_sign": {"agree": 4, "disagree": 0}, "on_each_pair's_order": {"agree": 5, "disagree": 1}, "mean_difference": -1.77, "mean_absolute_difference_as_percent_of_the_mean_size": 38.0, "mean_absolute_difference_in_changes_between_members_as_percent_of_their_mean_size": 68.3}}}, {"quantity": "the permittivity between fields of ±1 MV/cm along the most polarisable axis", "methods_and_checks": [{"for": ["n = 0"], "about": "DFT in VASP at 0 K, in small ordered cells, from structures that the learned potential PET-MAD proposed. Each functional has its own relaxations. Of the checks against measurements that bear on such cells, r²SCAN+rVV10 passed none and missed 1, as the members' records say."}, {"for": ["n = 1 in 16 formula units, Ti₁₅LaO₃₁Cl", "n = 1 in 8 formula units, Ti₇LaO₁₅Cl", "n = 2 in 8 formula units, Ti₆La₂O₁₄Cl₂"], "about": "DFT in VASP at 0 K, in small ordered cells, from structures that the learned potential PET-MAD proposed. Each functional has its own relaxations. Of the checks against measurements that bear on such cells, r²SCAN+rVV10 passed none and missed 1, as the members' records say. A doped cell is one arrangement in one shape of cell, either of which can decide the sign of a change."}], "members": [{"member": "n = 0", "note": "Its own record lists a doubt.", "r²SCAN+rVV10": 304.0, "PBEsol": 415.0, "LDA": 272.0}, {"member": "n = 1 in 16 formula units, Ti₁₅LaO₃₁Cl", "note": "Its own record lists a doubt.", "r²SCAN+rVV10": 101.0, "PBEsol": 105.0, "LDA": 81.3}, {"member": "n = 1 in 8 formula units, Ti₇LaO₁₅Cl", "note": "Its own record lists a doubt.", "r²SCAN+rVV10": 50.1, "PBEsol": 61.1, "LDA": 50.3}, {"member": "n = 2 in 8 formula units, Ti₆La₂O₁₄Cl₂", "note": "The field switches it in the LDA. The rutile cell ends in another form in PBEsol than in r²SCAN+rVV10 and the LDA, so their values are for different structures, in which some distances differ by about 1.7 Å or more, even at one volume. Its own record lists a doubt.", "r²SCAN+rVV10": 40.7, "PBEsol": 29.5, "LDA": 66.7}], "agreement": {"margin": 8.2, "all methods": {"on_each_member's_sign": {"agree": 4, "disagree": 0}, "on_each_pair's_order": {"agree": 5, "disagree": 1}}, "PBEsol against r²SCAN+rVV10": {"on_each_member's_sign": {"agree": 4, "disagree": 0}, "on_each_pair's_order": {"agree": 6, "disagree": 0}, "mean_difference": 28.7, "mean_absolute_difference_as_percent_of_the_mean_size": 27.7, "mean_absolute_difference_in_changes_between_members_as_percent_of_their_mean_size": 44.4}, "LDA against r²SCAN+rVV10": {"on_each_member's_sign": {"agree": 4, "disagree": 0}, "on_each_pair's_order": {"agree": 5, "disagree": 1}, "mean_difference": -6.38, "mean_absolute_difference_as_percent_of_the_mean_size": 15.7, "mean_absolute_difference_in_changes_between_members_as_percent_of_their_mean_size": 23.1}}}, {"quantity": "the gap, in eV", "methods_and_checks": [{"for": ["n = 0"], "about": "DFT in VASP at 0 K, in small ordered cells, from structures that the learned potential PET-MAD proposed. Each functional has its own relaxations, but for the hybrids and any G₀W₀, which are on the r²SCAN+rVV10 structures. Of the checks against measurements that bear on such cells, HSE06 passed 1 and missed none, as the members' records say."}, {"for": ["n = 1 in 16 formula units, Ti₁₅LaO₃₁Cl", "n = 1 in 8 formula units, Ti₇LaO₁₅Cl", "n = 2 in 8 formula units, Ti₆La₂O₁₄Cl₂"], "about": "DFT in VASP at 0 K, in small ordered cells, from structures that the learned potential PET-MAD proposed. Each functional has its own relaxations, but for the hybrids and any G₀W₀, which are on the r²SCAN+rVV10 structures. Of the checks against measurements that bear on such cells, HSE06 passed 1 and missed none, as the members' records say. A doped cell is one arrangement in one shape of cell, either of which can decide the sign of a change."}], "members": [{"member": "n = 0", "note": "Its own record lists a doubt.", "r²SCAN+rVV10": 2.21, "PBEsol": 1.87, "LDA": 1.84, "HSE06": 3.4, "dielectric-dependent hybrid": 3.0, "G₀W₀": 3.56}, {"member": "n = 1 in 16 formula units, Ti₁₅LaO₃₁Cl", "note": "Its own record lists a doubt.", "r²SCAN+rVV10": 2.52, "PBEsol": 2.17, "LDA": 2.07, "HSE06": 3.7, "dielectric-dependent hybrid": 3.49}, {"member": "n = 1 in 8 formula units, Ti₇LaO₁₅Cl", "note": "Its own record lists a doubt.", "r²SCAN+rVV10": 2.82, "PBEsol": 2.46, "LDA": 2.38, "HSE06": 4.02, "dielectric-dependent hybrid": 3.97}, {"member": "n = 2 in 8 formula units, Ti₆La₂O₁₄Cl₂", "note": "The rutile cell ends in another form in PBEsol than in r²SCAN+rVV10 and the LDA, so their values are for different structures, in which some distances differ by about 1.7 Å or more, even at one volume. Its own record lists a doubt.", "r²SCAN+rVV10": 2.65, "PBEsol": 2.67, "LDA": 2.15, "HSE06": 3.96, "dielectric-dependent hybrid": 3.99}], "agreement": {"margin": 0.02, "all methods": {"on_each_member's_sign": {"agree": 4, "disagree": 0}, "on_each_pair's_order": {"agree": 5, "disagree": 1}}, "PBEsol against r²SCAN+rVV10": {"on_each_member's_sign": {"agree": 4, "disagree": 0}, "on_each_pair's_order": {"agree": 5, "disagree": 1}, "mean_difference": -0.257, "mean_absolute_difference_as_percent_of_the_mean_size": 10.5, "mean_absolute_difference_in_changes_between_members_as_percent_of_their_mean_size": 58.7}, "LDA against r²SCAN+rVV10": {"on_each_member's_sign": {"agree": 4, "disagree": 0}, "on_each_pair's_order": {"agree": 6, "disagree": 0}, "mean_difference": -0.44, "mean_absolute_difference_as_percent_of_the_mean_size": 17.3, "mean_absolute_difference_in_changes_between_members_as_percent_of_their_mean_size": 20.4}, "HSE06 against r²SCAN+rVV10": {"on_each_member's_sign": {"agree": 4, "disagree": 0}, "on_each_pair's_order": {"agree": 6, "disagree": 0}, "mean_difference": 1.22, "mean_absolute_difference_as_percent_of_the_mean_size": 47.8, "mean_absolute_difference_in_changes_between_members_as_percent_of_their_mean_size": 20.4}, "dielectric-dependent hybrid against r²SCAN+rVV10": {"on_each_member's_sign": {"agree": 4, "disagree": 0}, "on_each_pair's_order": {"agree": 5, "disagree": 0, "too_close_to_tell": 1}, "mean_difference": 1.06, "mean_absolute_difference_as_percent_of_the_mean_size": 41.7, "mean_absolute_difference_in_changes_between_members_as_percent_of_their_mean_size": 93.4}}}]}